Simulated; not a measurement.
{"formula": "Re3B", "space_group": "Cmcm", "property": "the elastic constants, and the bulk, shear and Young's moduli", "method": {"name": "small strains, starting from the crystal as relaxed in r²SCAN+D4", "program": "our DFT code", "run_in": "r²SCAN+D4", "as_run": ["Our DFT code strained the relaxed crystal, in r²SCAN+D4."], "by_quantity": ["elastic constant C₁₁, elastic constant C₁₂, elastic constant C₁₃, elastic constant C₃₃, elastic constant C₄₄, elastic constant C₆₆: r²SCAN+D4; from a calculation that gave no moduli"], "in_general": "The cell is strained slightly along each independent direction, its atoms are relaxed, and the elastic constants are read from the stresses, in the ground state's own method and magnetic order. The moduli are Hill's means for a dense polycrystal at 0 K. They say how a perfect crystal gives at first, and nothing of when it yields or breaks. Our DFT code, VASP or ABINIT gives the forces and stresses, and our own scripts fit the constants to them. Outside our DFT code they also relax the atoms, and they correct VASP's stress for its cutoff.", "caveats": ["This is the usual orthorhombic Re₃B. A monoclinic form has been made under high pressure, of which we have no coordinates."]}, "notes": ["Our DFT code strained the relaxed crystal, in r²SCAN+D4."], "caution": "Some of these results are doubtful; see the notes after them.", "structure": {"cell": {"a": 2.892, "b": 9.324, "c": 7.265}, "sites": [["Re", "4c", 0, 0.0753, 0.25], ["Re", "8f", 0, 0.3665, 0.0645], ["B", "4c", 0, 0.7542, 0.25]], "relaxed_in": "r²SCAN+D4", "starting_structure": "a measured one from the Crystallography Open Database"}, "values": {"bulk_modulus_in_GPa": null, "shear_modulus_in_GPa": null, "Young's_modulus_in_GPa": null}, "notes_on_the_results": {"notes": ["Elastic constants in GPa (atoms relaxed under strains of about 2%, x along a and y in the plane of a and b): C₁₁ = 630, C₁₂ = 284, C₁₃ = 282, C₂₂ = 630, C₂₃ = 296, C₃₃ = 607, C₄₄ = −16.0, C₅₅ = 266, C₆₆ = 246.", "The crystal is mechanically unstable, and has no moduli: the strain ε₄ lowers its energy.", "A strain moves atoms by up to 0.09 Å, so a constant may depend on the strain's size.", "A scan of these strained cells with the program dftd4 found no sharp step in D4."], "on_the_method": {"caveats": ["The crystal is mechanically unstable, and has no moduli: the strain ε₄ lowers its energy."]}}, "run_times": {"this_calculation": ["Our DFT code, r²SCAN+D4 relaxation in a fixed cell for the elastic constants, 7 runs (8 atoms, 5,290 k-points): from 59 s (4 steps) to 6.7 min (7 steps) on 16 vCPUs, summing to 26 min.", "Our DFT code, r²SCAN+D4 single point for the elastic constants (8 atoms, 5,290 k-points): 17 s on 16 vCPUs (AMD EPYC).", "dftd4, D4 dispersion coefficients under strain (8 atoms): 1 s on 4 vCPUs (AMD EPYC).", "Together these used 6.9 vCPU-hours."]}}